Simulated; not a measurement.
{"formula": "La3Te4", "space_group": "I-43d", "property": "thermal expansion", "method": {"name": "the quasi-harmonic approximation to first order (Grüneisen's relation), by finite displacements in r²SCAN+rVV10", "program": "The DFT code for the forces and stresses, with our own scripts for the phonons and their sums", "known_error": "In our test of r²SCAN on 24 metals, mostly elements, the mean coefficient near 300 K was typically 10% from the measured one, and nine in ten were within 27%."}, "notes": ["The phonons are frozen waves at one special wavevector, in a supercell of 28 atoms, with the crystal pulled and pushed by up to 0.8%.", "The modes and the stiffness are kept as at 0 K, so above 300 K a real crystal's coefficient usually rises further than these do.", "The full quasi-harmonic approximation, which lets the crystal soften as it swells, is no surer than the first order. Here the full approximation takes each frequency as a straight line in the strain. In our test on seven cubic crystals, a fifth to a third of its rise over the first-order value came from that simplification.", "In our test, a finer set of wavevectors typically moved the Grüneisen parameter of a group of modes by under 0.1, but by up to 0.4, and its mean frequency by up to 6%.", "The listed modes are at the volume of 0 K, and their Grüneisen parameters are for pressure from all sides. A single mode's is less sure than a group's, above all at a low frequency.", "Left out are defects, melting and other changes of phase, and any anharmonicity beyond the modes' shift with strain.", "A mean coefficient is over the directions, and at one temperature unless a range is named. The bulk moduli are Reuss's bound. Those at 0 and 300 K are the static lattice's at those temperatures' volumes, so they have only the softening that comes from swelling. The modes are grouped by frequency, and their Grüneisen parameters are weighted by heat capacity. Those, the thermal pressures and any compliances are at the volume of 0 K with zero-point motion, and the mean coefficient is the thermal pressure over three times the modulus there.", "The values leave out spin–orbit coupling."], "caution": "Some of these results are doubtful; see the notes after them.", "structure": {"cell": {"a": 9.657}, "sites": [["La", "12a", 0.375, 0, 0.25], ["Te", "16c", 0.0755, 0.0755, 0.0755]], "relaxed_in": "r²SCAN+rVV10", "starting_structure": "a measured one from the Crystallography Open Database"}, "values": {"mean_linear_expansion_at_300_K_1e-6_per_K": 15.9, "mean_linear_expansion_by_temperature_1e-6_per_K": {"100 K": 13.8, "200 K": 15.5, "300 K": 15.9, "400 K": 16.1, "500 K": 16.2, "700 K": 16.4, "1000 K": 16.7, "1300 K": null}, "mean_linear_expansion_from_300_to_1000_K_1e-6_per_K": 16.4, "fully_quasi_harmonic_expansion_at_300_K_1e-6_per_K": 17.6, "electrons_part_of_expansion_1e-6_per_K": 0.2, "mean_gruneisen_parameter_at_300_K": 2.04, "mean_frequency_by_third_of_the_modes_cm-1": {"lowest": 60, "middle": 93, "highest": 125}, "gruneisen_parameter_by_third_of_the_modes": {"lowest": 2.2, "middle": 2.1, "highest": 1.9}, "part_of_mean_expansion_by_third_of_the_modes_1e-6_per_K": {"lowest": 5.7, "middle": 5.3, "highest": 4.8}, "thermal_pressure_at_300_K_MPa_per_K": 2.6, "zero_point_swelling_percent_of_volume": 0.31, "volume_at_300_K_Å3_per_atom": 32.64, "density_at_300_K_g_per_cm3": 6.74, "static_bulk_modulus_GPa": 56, "bulk_modulus_at_0_K_GPa": 55, "bulk_modulus_at_300_K_GPa": 52, "heat_capacity_at_constant_pressure_at_300_K_J_per_K_mol_atoms": 25.7, "specific_heat_at_300_K_J_per_g_K": 0.194, "electrons_part_of_heat_capacity_J_per_K_mol_atoms": 0.5, "calculated_wavevectors": [{"at": "N", "modes_as_cm-1_and_gruneisen_parameter": [[39, 2.5], [39, 2.5], [50, 2.0], [50, 2.0], [63, 2.2], [63, 2.2], [63, 2.3], [63, 2.3], [64, 2.6], [64, 2.6], [70, 1.7], [70, 1.7], [73, 2.1], [73, 2.1], [75, 2.0], [75, 2.0], [81, 2.6], [81, 2.6], [91, 2.0], [91, 2.0], [94, 1.9], [94, 1.9], [98, 1.9], [98, 1.9], [102, 2.4], [102, 2.4], [112, 1.6], [112, 1.6], [114, 1.9], [114, 1.9], [119, 1.9], [119, 1.9], [122, 2.0], [122, 2.0], [127, 1.7], [127, 1.7], [130, 2.0], [130, 2.0], [131, 1.8], [131, 1.8], [133, 2.0], [133, 2.0]]}]}, "measured": ["Measured: Grüneisen parameter 1.76 (295 K, experimental thermodynamic value from Delaire et al. 2009).", "Measured: bulk modulus 50 GPa (experimental value quoted in Table 1).", "Measured: volume 31.79 Å³/atom (diffraction).", "Measured: volume 31.88 Å³/atom (diffraction)."], "ground_state": {"method": "r²SCAN+rVV10", "program": "dft", "energy_above_hull_meV_per_atom": 1, "magnetic_order": "none"}, "notes_on_the_results": {"notes": ["The wavevectors were chosen by the learned potentials PET-MAD and PET-OMat, which give 13.1 and 21.1 × 10⁻⁶/K for the mean coefficient at 300 K, on structures that the potentials relaxed and DFT didn't. In our tests such a set typically missed a denser one's mean coefficient by 1%, and one time in ten by 4%.", "By 1300 K its mean length has changed by over 1.7%, beyond which this first-order theory isn't trusted. At face value, and if the crystal stays solid, its mean coefficient is 16.9 × 10⁻⁶/K at 1300 K, which isn't counted as a result.", "No mode at these wavevectors has a negative Grüneisen parameter.", "In DFT the crystal has no imaginary mode at the wavevectors that were calculated for these numbers, near the volume that zero-point motion gives it. The electrons are smeared by 0.25 eV, which can hide an instability that comes from states near the Fermi level. The crystal is stable throughout the zone in the learned potentials PET-MAD and PET-OMat, on structures that the potentials relaxed and DFT didn't.", "A separate calculation of its harmonic spectrum, by frozen waves, found no imaginary mode at its own wavevectors."]}, "run_times": {"this_property": ["The learned potential PET-MAD, relaxation, and quasi-harmonic phonons in supercells (14-atom unit cell): 63 s on 4 vCPUs (AMD EPYC).", "The learned potential PET-OMat, relaxation, and quasi-harmonic phonons in supercells (14-atom unit cell): 53 s on 4 vCPUs (AMD EPYC).", "r²SCAN+rVV10 single point, 8 runs (14 atoms, 5×5×5 k-mesh): 40 to 49 s each on 4 vCPUs (Intel Xeon), summing to 6.0 min.", "r²SCAN+rVV10 single point, 22 runs (28 atoms, 32 k-points): 26 s to 1.7 min each on 16 vCPUs, summing to 24 min.", "Together these used 6.8 vCPU-hours."]}}